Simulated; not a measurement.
{"title": "On bare wurtzite ZnO(10-10), SO₂Cl₂ hands one Cl to one Zn atom, while the rest of it bonds to an O atom", "sort": "barrier of a ligand's transfer to an oxide", "process": "A model of a step in thermal atomic layer etching. Materials and reagents are varied systematically, so this pair needn't be a known or workable etch.", "equation": "O* + SO₂Cl₂ → O–SO₂Cl* + Cl*", "notation": "A star marks what is bound to the surface. Each gas is the one written molecule, though some would condense or form dimers, as those of Al and Ga do strongly.", "surface": "bare wurtzite ZnO(10-10). The reacting atom is one of the top Zn atoms, chosen for its low coordination. It starts with 3 O as neighbours. Only paths that hand the ligand to that atom were searched.", "series": [{"series": "On oxides, SO₂Cl₂ hands one Cl to a metal atom, while the rest of it bonds to an O atom", "what_changes": "the surface", "here": "bare wurtzite ZnO(10-10)"}, {"series": "On bare wurtzite ZnO(10-10), a reagent hands one Cl to one Zn atom, while the rest of it bonds to an O atom", "what_changes": "the reagent", "here": "SO₂Cl₂"}], "method": {"slab": "The slab was cut from the bulk crystal, with 4 bilayers, of which the lowest 2 are held. Its back is bare and relaxed. For this record DFT relaxed all but the 64 held atoms of the slab's 128 (Zn₆₄O₆₄), in a periodic cell of 12.23 by 12.23 Å at 116° (1.34 nm²) that is 27.5 Å high.", "dft": "Plane-wave PAW DFT, with a cutoff of 540 eV (around which the plane waves fade out), the Γ point alone, Gaussian smearing of 0.02 eV and a dipole correction. Each gas is one molecule in a box, at the same cutoff. Structures were converged on r²SCAN+rVV10's own forces, to 0.03 eV/Å unless a doubt says otherwise, by our optimiser, in which a learned potential only chooses the next point. Each energy is then a single point with a search for lower electronic states, magnetic ones included. The values in HSE06-D3(BJ), rev-vdW-DF2 and RPBE are such single points on r²SCAN+rVV10's structures, and not those methods' own minima or saddles. RPBE has no dispersion term, so can put a state that dispersion binds, as it does a large adsorbed molecule, far too high.", "search": "Paths were searched with the potential PET-MAD (PET-MAD-S 1.6, learned from r²SCAN without spin), with D3(BJ) added. From 16 choices of reacting atoms it relaxed 206 poses with the bonds half made, tried to climb from 32 of them to saddles, and drove the bonds from 20 other starts, and found 25 paths, repeats included. The choices were of these sorts: S goes to a bridging O of the same Zn atom; S goes to a bridging O that isn't bonded to that Zn atom. 3 of the lowest paths were then tried in DFT. The record gives one that runs downhill from the gas if there is one, and otherwise the lowest, preferring those without side reactions. Each saddle has a negative curvature in DFT, and was followed down on both sides. A lower path, or another reaction altogether, may exist. Any barrier between the gas and the path's start wasn't searched for in DFT.", "zero_point_terms": "They are harmonic, from the vibrations of 11 atoms at and around the reacting bonds, with all the others held.", "warnings": "The optimiser's points go through the program's interface for dynamics, which can warn of a trajectory's energy whenever the search jumps to an unrelated structure. A real change of electronic state at a given structure shows against its single point, and is then listed as a doubt."}, "known_errors": ["This sort of step hasn't been checked against measurements on surfaces.", "A search with twice the effort and another seed led DFT to a highest saddle or a product over 0.1 eV lower in 8 of 28 repeated cases (by up to 1.19 eV), and to another sort of outcome in 3. On bare oxides alone, it found a lower one in 4 of 7. A finer k-mesh changed 14 cases' energies by 0.003 eV on average (0.4% of their mean size), and by at most 0.01.", "Molecules and crystals passed our check of the changes between like cases, against measured or tabulated enthalpies, which include the vibrations that these energies lack. r²SCAN+rVV10's mean errors, with their shares of the enthalpies' mean size, were 0.17 eV (5%) for 19 sublimations of halides, 0.10 eV (9%) for 13 gaseous dimers and adducts, 0.31 eV (33%) for 9 gas reactions that each exchange two to four F for Cl (half of it from InF₃ alone) and 0.33 eV (35%) for 4 reactions that form gaseous acetylacetonates. In the first two groups its values mostly lie above the enthalpies. On r²SCAN+rVV10's structures the four shares were 4, 8, 50 and 52% in HSE06-D3(BJ); 11, 10, 39 and 46% in rev-vdW-DF2; 43, 42, 41 and 53% in RPBE; 4, 5, 35 and 24% in ωB97M-V.", "Energies are electronic ones, extrapolated to no smearing, with no zero-point, thermal or entropy terms and no spin–orbit coupling. They hold for this slab and coverage, and the slab's size wasn't varied for this case.", "Products in which the halogen has also taken the site of one of the surface's O weren't sought, so the series leave out the few that turned up. "], "reacting_bonds": {"site_and_mechanism": "S goes to a bridging O of the same Zn atom", "bonds_to_form": ["Cl133–Zn115", "S129–O123"], "bonds_to_break": ["S129–Cl133"], "bonds_free_to_break_or_stay": ["O123–Zn115"]}, "outcome": "One saddle was found on the path.", "values": [{"quantity": "barrier", "definition": "The energy of the saddle less that of the adsorbed complex. The path itself starts 0.04 eV above the latter, and no barrier between those two was calculated.", "eV": {"r²SCAN+rVV10": 0.43, "HSE06-D3(BJ)": 0.49, "rev-vdW-DF2": 0.37, "RPBE": 0.58}, "agreement": "The slab's 3 methods with dispersion span 0.12 eV, or 28% of r²SCAN+rVV10's value.", "zero_point_term_to_add_eV": {"r²SCAN+rVV10": -0.02}}, {"quantity": "saddle's energy from the gas", "definition": "The energy of the saddle less that of the reactants apart. It's negative where the saddle lies below the gas's level.", "eV": {"r²SCAN+rVV10": -0.38, "HSE06-D3(BJ)": -0.3, "rev-vdW-DF2": -0.21, "RPBE": 0.75}, "agreement": "The slab's 3 methods with dispersion agree on the sign, and span 0.17 eV, or 45% of r²SCAN+rVV10's value. RPBE, without dispersion, has the opposite sign to r²SCAN+rVV10.", "zero_point_term_to_add_eV": {"r²SCAN+rVV10": 0.0}}, {"quantity": "reverse barrier", "definition": "The energy of the saddle less that of the path's end.", "eV": {"r²SCAN+rVV10": 2.74, "HSE06-D3(BJ)": 3.0, "rev-vdW-DF2": 2.42, "RPBE": 2.51}, "agreement": "The slab's 3 methods with dispersion span 0.58 eV, or 21% of r²SCAN+rVV10's value.", "zero_point_term_to_add_eV": {"r²SCAN+rVV10": -0.04}}, {"quantity": "largest rise", "definition": "Each method's own largest rise from one state to a later one, between the reactants and the products, among the states that it calculated. In r²SCAN+rVV10 it's from the adsorbed complex to the saddle.", "eV": {"r²SCAN+rVV10": 0.43, "HSE06-D3(BJ)": 0.49, "rev-vdW-DF2": 0.37, "RPBE": 0.75}, "agreement": "The slab's 3 methods with dispersion span 0.12 eV, or 28% of r²SCAN+rVV10's value.", "zero_point_term_to_add_eV": {"r²SCAN+rVV10": -0.02}}, {"quantity": "adsorption energy", "definition": "The energy of the adsorbed complex less that of the reactants apart. It's negative where the gas binds, before it reacts. Only places near the reacting sites were searched.", "eV": {"r²SCAN+rVV10": -0.81, "HSE06-D3(BJ)": -0.79, "rev-vdW-DF2": -0.58, "RPBE": 0.17}, "agreement": "The slab's 3 methods with dispersion agree on the sign, and span 0.23 eV, or 28% of r²SCAN+rVV10's value. RPBE, without dispersion, has the opposite sign to r²SCAN+rVV10.", "zero_point_term_to_add_eV": {"r²SCAN+rVV10": 0.02}}, {"quantity": "reaction energy", "definition": "The energy of the path's end less that of the reactants apart. It's negative where the step releases energy. The product is the minimum in which this path ends, and may not be the lowest.", "eV": {"r²SCAN+rVV10": -3.12, "HSE06-D3(BJ)": -3.3, "rev-vdW-DF2": -2.63, "RPBE": -1.76}, "agreement": "The slab's 3 methods with dispersion agree on the sign, and span 0.67 eV, or 21% of r²SCAN+rVV10's value. RPBE, without dispersion, has the same sign as r²SCAN+rVV10.", "zero_point_term_to_add_eV": {"r²SCAN+rVV10": 0.04}}], "rate_constants": {"about": "log₁₀ of rates in s⁻¹ over one saddle at one site, by harmonic transition-state theory. Each takes its method's energies, and r²SCAN+rVV10's quantum vibrations of the atoms that the zero-point terms cover, with those under 50 cm⁻¹ raised to that. The spread is that of the methods with dispersion. It isn't the whole error, since tunnelling, other paths, anharmonic motion and the other atoms' entropy are left out. None is given where a barrier is too low for the theory, or from a molecule that the method binds by under 3kT. They haven't been checked against measurements, and aren't rates of growth or etching.", "tables": [{"of": "From the gas over the saddle. It's for a free site and an ideal gas at 1 Torr, and holds while adsorbed molecules mostly desorb again. None is given where they would mostly fill the site.", "rates": [{"celsius": 150, "log10_per_second": {"r²SCAN+rVV10": 4.4, "HSE06-D3(BJ)": 3.5, "rev-vdW-DF2": 2.4, "RPBE": -9.1}, "spread_in_decades": 2.0}, {"celsius": 250, "log10_per_second": {"r²SCAN+rVV10": 3.7, "HSE06-D3(BJ)": 2.9, "rev-vdW-DF2": 2.1, "RPBE": -7.2}, "spread_in_decades": 1.6}, {"celsius": 350, "log10_per_second": {"r²SCAN+rVV10": 3.2, "HSE06-D3(BJ)": 2.6, "rev-vdW-DF2": 1.9, "RPBE": -5.9}, "spread_in_decades": 1.3}]}, {"of": "From the adsorbed complex over the saddle. The molecule can desorb instead, so this doesn't rank gases by how readily they react.", "rates": [{"celsius": 150, "log10_per_second": {"r²SCAN+rVV10": 7.1, "HSE06-D3(BJ)": 6.4, "rev-vdW-DF2": 7.8, "RPBE": null}, "spread_in_decades": 1.4}, {"celsius": 250, "log10_per_second": {"r²SCAN+rVV10": 8.0, "HSE06-D3(BJ)": 7.5, "rev-vdW-DF2": 8.7, "RPBE": null}, "spread_in_decades": 1.2}, {"celsius": 350, "log10_per_second": {"r²SCAN+rVV10": 8.7, "HSE06-D3(BJ)": 8.2, "rev-vdW-DF2": 9.2, "RPBE": null}, "spread_in_decades": 1.0}]}, {"of": "Backwards from the path's end over the saddle.", "rates": [{"celsius": 150, "log10_per_second": {"r²SCAN+rVV10": -19.6, "HSE06-D3(BJ)": -22.6, "rev-vdW-DF2": -15.7, "RPBE": -16.8}, "spread_in_decades": 6.9}, {"celsius": 250, "log10_per_second": {"r²SCAN+rVV10": -13.4, "HSE06-D3(BJ)": -15.8, "rev-vdW-DF2": -10.3, "RPBE": -11.2}, "spread_in_decades": 5.5}, {"celsius": 350, "log10_per_second": {"r²SCAN+rVV10": -9.2, "HSE06-D3(BJ)": -11.2, "rev-vdW-DF2": -6.5, "RPBE": -7.3}, "spread_in_decades": 4.7}]}]}, "notes": ["A separate search over sites and conformers found no product of this equation alone that lies more than 0.05 eV below this path's."], "states": {"about": "All of these are r²SCAN+rVV10's, unless a key names another method. An atom's number is its place in the cell, and a bonded neighbour is any atom within about 1.3 times the sum of the covalent radii, which at a saddle can be a mere contact. Energies count from the surface before the step, with any arriving gas far away. An imaginary wavenumber is from DFT's curvature along a direction that the optimiser's model gave, so its size is a lower limit. Stiff vibrations are the harmonic ones above 1300 cm⁻¹, of the atoms around the reacting bonds alone. A slab's gap and edges are those of the whole thin slab at its k-points, surface states and underside included, so they aren't the material's own. Where a molecule has no bound empty level, its LUMO is a state of its box. The dipole is the whole cell's, and is positive where its positive end is on top.", "in_order": [{"state": "the surface before the step", "is": "a minimum", "lengths_Å": {"O123–Zn115": 1.84}, "bonded_neighbours_Å": {"Zn115": "O123 1.84, O107 1.91, O110 1.91", "O123": "Zn115 1.84, Zn99 1.91, Zn102 1.91"}, "bader_charges_e": {"Zn115": 1.25, "O123": -1.24}, "gap_eV": {"r²SCAN+rVV10": 1.26, "HSE06-D3(BJ)": 2.55}, "band_edges_from_the_vacuum_eV": {"r²SCAN+rVV10": {"highest_filled": -5.9, "lowest_empty": -4.64}, "HSE06-D3(BJ)": {"highest_filled": -6.71, "lowest_empty": -4.16}}, "dipole_e_Å": -0.02}, {"state": "the arriving gas", "is": "a molecule of SO₂Cl₂", "lengths_Å": {"S129–Cl133": 2.03}, "stiff_vibrations_per_cm": [1442], "bonded_neighbours_Å": {"S129": "O131 1.42, O130 1.42, Cl133 2.03, Cl132 2.03", "Cl133": "S129 2.03"}, "bader_charges_e": {"S129": 2.97, "Cl133": -0.21}, "homo_lumo_gap_eV": {"r²SCAN+rVV10": 4.77, "HSE06-D3(BJ)": 5.97}}, {"state": "the adsorbed complex", "is": "a minimum off the path, the lowest that was found with the gas whole, which may lie at another site", "energy_eV": -0.81, "lengths_Å": {"S129–Cl133": 2.01, "O130–Zn119": 2.28, "O131–Zn114": 2.28}, "stiff_vibrations_per_cm": [1369], "bonded_neighbours_Å": {"Zn114": "O122 1.86, O105 1.93, O106 1.93, O131 2.28", "Zn119": "O127 1.86, O111 1.93, O106 1.93, O130 2.28", "S129": "O131 1.43, O130 1.43, Cl132 1.99, Cl133 2.01", "O130": "S129 1.43, Zn119 2.28", "O131": "S129 1.43, Zn114 2.28", "Cl133": "S129 2.01"}, "bader_charges_e": {"Zn114": 1.29, "Zn119": 1.29, "S129": 2.93, "O130": -1.31, "O131": -1.31, "Cl133": -0.17, "sum over the atoms from the gas": 0.01}, "gap_eV": {"r²SCAN+rVV10": 0.9, "HSE06-D3(BJ)": 2.09}, "dipole_e_Å": 0.64, "other_bonds_since_the_reactants": "Zn114–O131 and Zn119–O130 formed"}, {"state": "the path's start", "is": "a minimum", "energy_eV": -0.77, "lengths_Å": {"Cl133–Zn115": 4.33, "S129–O123": 3.27, "S129–Cl133": 2.01, "O123–Zn115": 1.84}, "other_bonds_since_the_reactants": "Zn114–O131 formed"}, {"state": "the saddle", "is": "a saddle", "energy_eV": -0.38, "lengths_Å": {"Cl133–Zn115": 2.77, "S129–O123": 2.23, "S129–Cl133": 2.14, "O123–Zn115": 1.9}, "angles_deg": {"S129–Cl133–Zn115": 90, "O123–Zn115–Cl133": 69, "Cl133–S129–O123": 78, "Zn115–O123–S129": 115}, "imaginary_wavenumber_per_cm": 104, "stiff_vibrations_per_cm": [1354], "bonded_neighbours_Å": {"Zn115": "O123 1.90, O107 1.91, O110 1.91", "O123": "Zn115 1.90, Zn102 1.95, Zn99 1.96", "S129": "O130 1.42, O131 1.45, Cl132 2.09, Cl133 2.14", "Cl133": "S129 2.14"}, "bader_charges_e": {"Zn115": 1.27, "O123": -1.19, "S129": 2.87, "Cl133": -0.22, "sum over the atoms from the gas": -0.17}, "gap_eV": {"r²SCAN+rVV10": 1.0, "HSE06-D3(BJ)": 2.21}, "dipole_e_Å": -0.06, "other_bonds_since_the_reactants": "Zn114–O131 formed"}, {"state": "the path's end", "is": "a minimum", "energy_eV": -3.12, "lengths_Å": {"Cl133–Zn115": 2.25, "S129–O123": 1.52, "S129–Cl133": 3.69, "O123–Zn115": 3.04}, "stiff_vibrations_per_cm": [1364], "bonded_neighbours_Å": {"Zn115": "O107 1.95, O110 1.97, O128 2.16, Cl133 2.25", "O123": "S129 1.52, Zn99 2.14, Zn102 2.17", "S129": "O130 1.42, O131 1.46, O123 1.52, Cl132 2.03", "Cl133": "Zn115 2.25, Zn118 2.43"}, "bader_charges_e": {"Zn115": 1.28, "O123": -1.38, "S129": 3.51, "Cl133": -0.59, "sum over the atoms from the gas": 0.0}, "gap_eV": {"r²SCAN+rVV10": 1.3, "HSE06-D3(BJ)": 2.6}, "dipole_e_Å": -0.3, "other_bonds_since_the_reactants": "Zn114–O131, Zn115–O128 and Zn118–Cl133 formed"}]}, "structures": {"about": "Positions in Å of the reacting groups and the atoms that hold them, with the vacuum along +z. The minima and saddles are r²SCAN+rVV10's. The slab is periodic in its plane, so two bonded atoms may be printed a cell apart.", "the path's start": "Zn99 -1.03 8.23 14.45; Zn102 -2.71 5.48 14.50; O107 -3.77 9.93 14.35; O110 -5.48 7.19 14.35; Zn114 0.44 5.41 15.15; Zn115 -3.93 8.12 14.97; Zn118 -5.63 5.39 14.97; O123 -2.38 7.19 15.32; O128 -6.80 9.92 15.32; S129 -0.89 6.45 18.14; O130 -2.23 6.43 18.59; O131 -0.42 5.52 17.15; Cl132 0.34 6.21 19.74; Cl133 -0.41 8.30 17.49", "the saddle": "Zn99 -1.00 8.24 14.43; Zn102 -2.76 5.42 14.45; O107 -3.76 9.92 14.36; O110 -5.44 7.21 14.39; Zn114 0.40 5.51 15.18; Zn115 -3.94 8.16 15.08; Zn118 -5.69 5.40 14.96; O123 -2.36 7.13 15.30; O128 -6.78 9.92 15.32; S129 -1.79 6.72 17.41; O130 -2.68 5.62 17.38; O131 -0.44 6.72 16.88; Cl132 -1.30 6.84 19.44; Cl133 -2.83 8.59 17.58", "the path's end": "Zn99 -0.96 8.30 14.39; Zn102 -2.82 5.35 14.35; O107 -3.79 9.87 14.50; O110 -5.51 7.20 14.21; Zn114 0.46 5.46 15.22; Zn115 -4.88 8.57 15.48; Zn118 -5.65 5.60 15.35; O123 -2.24 7.06 15.56; O128 -6.64 9.79 15.18; S129 -1.75 6.65 16.93; O130 -2.52 5.62 17.53; O131 -0.30 6.44 16.89; Cl132 -1.98 8.35 18.02; Cl133 -5.40 7.18 17.17"}, "run_times": ["search for a molecule's low forms with the learned potential OrbMol-v2 (5 atoms): 14 s on 8 vCPUs (AMD EPYC).", "search for the step's paths with the learned potential PET-MAD and D3(BJ) (133 atoms): 3,257 s on 16 vCPUs (AMD EPYC).", "r²SCAN+rVV10 relaxation, with the learned potential PET-MAD choosing the steps, 9 runs (128 to 133 atoms): 45 to 252 s each on 16 vCPUs (AMD EPYC, Intel Xeon).", "r²SCAN+rVV10 single point, with a search for lower electronic states, 12 runs (128 to 133 atoms): 65 to 183 s each on 16 vCPUs (AMD EPYC, Intel Xeon).", "r²SCAN+rVV10 relaxation of a molecule in the DFT code, with the learned potential PET-MAD choosing the steps (5 atoms): 28 s on 8 vCPUs (AMD EPYC).", "r²SCAN+rVV10 single point of a molecule in the DFT code, with a search for lower electronic states (5 atoms): 22 s on 8 vCPUs (AMD EPYC).", "r²SCAN+rVV10 search for saddles and their ends in the DFT code, with the learned potential PET-MAD choosing the steps (133 atoms): 873 s on 16 vCPUs (AMD EPYC).", "search for the lowest product with the learned potential PET-MAD and D3(BJ) (133 atoms): 378 s on 16 vCPUs (AMD EPYC).", "rev-vdW-DF2 single point of a molecule in the DFT code, with a search for lower electronic states (5 atoms): 23 s on 8 vCPUs (AMD EPYC).", "RPBE single point of a molecule in the DFT code, with a search for lower electronic states (5 atoms): 12 s on 8 vCPUs (AMD EPYC).", "HSE06-D3(BJ) single point of a molecule in the DFT code, with a search for lower electronic states (5 atoms): 20 s on 8 vCPUs (AMD EPYC).", "rev-vdW-DF2 single point, with a search for lower electronic states (128 atoms): 66 s on 16 vCPUs (AMD EPYC).", "RPBE single point, with a search for lower electronic states (128 atoms): 46 s on 16 vCPUs (AMD EPYC).", "HSE06-D3(BJ) single point, with a search for lower electronic states (128 atoms): 14 s on one H100.", "rev-vdW-DF2 single points on 3 structures in the DFT code, with a search for lower electronic states (133 atoms): 170 s on 16 vCPUs (AMD EPYC).", "RPBE single points on 3 structures in the DFT code, with a search for lower electronic states (133 atoms): 208 s on 16 vCPUs (Intel Xeon).", "HSE06-D3(BJ) single points on 3 structures in the DFT code, with a search for lower electronic states (133 atoms): 45 s on one H200.", "r²SCAN+rVV10 force constants by finite differences in the DFT code, 4 runs (128 to 133 atoms): 401 to 877 s each on 16 vCPUs (AMD EPYC).", "r²SCAN+rVV10 force constants by finite differences in the DFT code (5 atoms): 74 s on 8 vCPUs (AMD EPYC)."]}